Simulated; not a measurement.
{"formula": "ZrPtZn3", "space_group": "P2_1/m", "property": "orbital make-up of the electronic states", "method": {"name": "r²SCAN, with Löwdin's projections of the states", "program": "our DFT code", "known_error": "In our tests on 61 crystals, our DFT code and VASP agreed within 0.05 eV on a centre and 1 point on a share nine times in ten, but another choice of orbitals often changes a share by 10 to 60% of itself, and typically moves a centre by 0.1 eV, or by 0.3 for an early metal's d and 0.7 for a metal's p."}, "notes": ["Our DFT code projects the states on free atoms' orbitals, made orthogonal by Löwdin's method, and our own script averages over energy, so counts and shares are approximate.", "A shell's centre is the mean energy of the middle 80% of its filled states, over all its element's atoms, and its marks are the means around their 10% and 90% points. Its count includes its share of the bonds, so a formally empty shell has one too.", "In our tests against measurement (in arXiv:1505.05245 and arXiv:2007.11150), r²SCAN put the d states of Zn and Cd 1.6 to 3.2 eV too high.", "Energies are from the Fermi level, and states are counted down to −12 eV, or −17 for Zr 4d and Zn 3d. A shell may have gaps between its marks, so its centre is a mean and needn't be a level. Weight in a distant band can pull a mark far out, and the centre too.", "Densities of states are of both spins, and are converged to about 5%, except beside narrow peaks and in dips. Those at the Fermi level are averaged over about 0.1 eV, so beside a steep edge they take in its tail.", "The rest of the states lies in shells that aren't named, such as most elements' outer s, or in no orbital, as between the atoms. Most metals' empty p shells aren't projected on, so their neighbours' counts and shares take in part of that weight.", "These states are calculated without spin–orbit coupling, which would split Pt 5d."], "structure": {"cell": {"a": 5.911, "b": 4.089, "c": 6.777, "beta": 106.15}, "sites": [["Zr", "2e", 0.1729, 0.25, 0.2198], ["Pt", "2e", 0.8148, 0.25, 0.4522], ["Zn", "2e", 0.1548, 0.25, 0.7929], ["Zn", "2e", 0.4843, 0.25, 0.6339], ["Zn", "2e", 0.6439, 0.25, 0.0305]], "relaxed_in": "r²SCAN", "starting_structure": "a calculated one from the Alexandria database"}, "values": {"filled_shells": {"Zr 4d": {"electrons_per_atom": 3.5, "centre_eV": -2.11, "lower_mark_eV": -6.1, "upper_mark_eV": -0.3}, "Pt 5d": {"electrons_per_atom": 9.2, "centre_eV": -3.61, "lower_mark_eV": -5.8, "upper_mark_eV": -2.0}, "Zn 3d": {"electrons_per_atom": 9.9, "centre_eV": -7.53, "lower_mark_eV": -8.1, "upper_mark_eV": -6.9}}, "states_at_the_fermi_level_per_eV_per_atom": 0.46, "mean_states_per_eV_per_atom_in_ranges_from_the_fermi_level": {"−1.5 to 0 eV": 0.48, "−0.3 to 0 eV": 0.49, "0 to 0.3 eV": 0.45, "0 to 1.5 eV": 0.4}, "shares_at_the_fermi_level_percent": {"Zr 4d": 56, "Pt 5d": 11, "Zn 3d": 2, "the rest": 32}, "states_at_the_fermi_level_per_eV_per_atom_of_its_element": {"Zr 4d": 1.27, "Pt 5d": 0.25, "Zn 3d": 0.014}}, "ground_state": {"method": "r²SCAN", "program": "our DFT code", "energy_above_hull_meV_per_atom": 82, "magnetic_order": "none"}, "notes_on_the_results": {"notes": ["Within 1.5 eV of the Fermi level the density of states, per eV and atom and averaged over about 0.1 eV, is highest (0.73) at the upper end of that range. Within 1.5 eV of the Fermi level it is lowest (0.26) at +1.00 eV."]}, "run_times": {"this_property": ["Our DFT code, r²SCAN single point with density of states (10 atoms, 324 k-points, 1,920-point k-mesh for the density of states): 55 s on 16 vCPUs (Intel Xeon)."]}}